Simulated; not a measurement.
{"formula": "Sc8C3P2", "space_group": "C2/m", "property": "orbital make-up of the electronic states", "method": {"name": "r²SCAN, with Löwdin's projections of the states", "program": "our DFT code", "known_error": "In our tests on 61 crystals, our DFT code and VASP agreed within 0.05 eV on a centre and 1 point on a share nine times in ten, but another choice of orbitals often changes a share by 10 to 60% of itself, and typically moves a centre by 0.1 eV, or by 0.3 for an early metal's d and 0.7 for a metal's p."}, "notes": ["Our DFT code projects the states on free atoms' orbitals, made orthogonal by Löwdin's method, and our own script averages over energy, so counts and shares are approximate.", "A shell's centre is the mean energy of the middle 80% of its filled states, over all its element's atoms, and its marks are the means around their 10% and 90% points. Its count includes its share of the bonds, so a formally empty shell has one too.", "Energies are from the Fermi level, and states are counted down to −17 eV. A shell may have gaps between its marks, so its centre is a mean and needn't be a level. Weight in a distant band can pull a mark far out, and the centre too.", "Densities of states are of both spins, and are converged to about 5%, except beside narrow peaks and in dips. Those at the Fermi level are averaged over about 0.1 eV, so beside a steep edge they take in its tail.", "The rest of the states lies in shells that aren't named, such as most elements' outer s, or in no orbital, as between the atoms. Most metals' empty p shells aren't projected on, so their neighbours' counts and shares take in part of that weight.", "The d shell of Sc is wide enough to take in part of the neighbours' states, so its weight in the filled states and at the Fermi level can be too high."], "caution": "The crystal's structure or ground state is in some doubt; see the notes after the results.", "values": {"filled_shells": {"Sc 3d": {"electrons_per_atom": 1.8, "centre_eV": -2.23, "lower_mark_eV": null, "upper_mark_eV": -0.2}, "C 2p": {"electrons_per_atom": 3.5, "centre_eV": -2.65, "lower_mark_eV": -4.0, "upper_mark_eV": -2.0}, "P 3p": {"electrons_per_atom": 4.2, "centre_eV": -3.34, "lower_mark_eV": -4.4, "upper_mark_eV": -2.3}}, "states_at_the_fermi_level_per_eV_per_atom": 0.58, "mean_states_per_eV_per_atom_in_ranges_from_the_fermi_level": {"−1.5 to 0 eV": 0.31, "−0.3 to 0 eV": 0.55, "0 to 0.3 eV": 0.79, "0 to 1.5 eV": 0.77}, "shares_at_the_fermi_level_percent": {"Sc 3d": 85, "P 3p": 2, "C 2p": 2, "the rest": 11}, "states_at_the_fermi_level_per_eV_per_atom_of_its_element": {"Sc 3d": 0.8, "C 2p": 0.043, "P 3p": 0.071}}, "structure": {"cell": {"a": 12.829, "b": 6.777, "c": 5.861, "beta": 108.3}, "sites": [["Sc", "4i", 0.0962, 0, 0.4034], ["Sc", "4i", 0.404, 0, 0.5996], ["Sc", "8j", 0.1047, 0.2359, 0.8968], ["C", "2a", 0, 0, 0], ["C", "4h", 0, 0.2566, 0.5], ["P", "4i", 0.2565, 0, 0.8231]], "relaxed_in": "r²SCAN", "starting_structure": "a calculated one from the Alexandria database"}, "ground_state": {"method": "r²SCAN", "program": "our DFT code", "energy_above_hull_meV_per_atom": 106, "magnetic_order": "ferromagnetic", "kind_of_order_is_decided_in_this_method": false}, "notes_on_the_results": {"notes": ["Part of Sc 3d lies far down, among the s bands, which pull its lower mark down to −6.9 eV, so that isn't given as a value.", "Within 1.5 eV of the Fermi level the density of states, per eV and atom and averaged over about 0.1 eV, is highest (0.95) at the upper end of that range. Unaveraged, it is under 0.002, as in a gap or a very light band, from about −1.83 to −1.38 eV.", "The remaining notes are on the crystal's structure and ground state.", "The magnetic order is undecided, since a rougher run with opposed spins, which are slight within the atomic spheres, ended near or below parallel spins and wasn't followed up. DFT often gives a metal weak moments that the real one lacks, so this one's may not be real."]}, "run_times": {"this_property": ["Our DFT code, r²SCAN single point with density of states (13 atoms, 252 k-points, 1,452-point k-mesh for the density of states, spin-polarised): 83 s on 16 vCPUs (AMD EPYC)."]}}